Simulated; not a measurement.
{"formula": "Sr2MgReO6", "space_group": "I4/m", "property": "surface energy and work function", "of": {"face": "(1 0 0)", "termination": "O, with O at 0.32 Å beneath it as cut"}, "method": {"name": "r²SCAN on a slab", "program": "dft", "known_error": "In our r²SCAN tests on four faces of Fe and Ni, work functions were 0.25 to 1.0 eV too low, and Fe's mean surface energy matched measurement; other magnets' are untested."}, "notes": ["The slab was started in the crystal's magnetic order, and no other was tried at the face.", "The surface stress is rough: in our test on one face of a metal, it went from 0.8 to 1.9 N/m with the mesh and the thickness.", "The moments are sizes, for each element's outermost atoms, however deep those lie. Each is within a sphere whose radius is about 0.4 of its atom's shortest bond, so a change in that bond at the face changes the value by that alone.", "The cut isn't flat, but goes round some atoms.", "The cut breaks 27.2 Sr–O (2.64 to 2.96 Å) and 9.1 Mg–O (2.04 Å) bonds per nm², for the two new faces together.", "The slab is bare and stoichiometric. A learned potential (PET-OMat) chose its cut and starting positions, from which r²SCAN relaxed it. A reconstruction may have been missed, and no other thickness was tried.", "The values leave out spin–orbit coupling.", "The remaining notes are on the crystal's structure and ground state.", "Without a U, r²SCAN can turn an insulating oxide or halide with moments into a metal.", "The magnetic orders were compared without spin–orbit coupling, which is strong on Re, and can change which is lowest.", "r²SCAN can give a metal moments that are too large, or that the real one lacks, and can choose the wrong order."], "caution": "The crystal's structure or ground state is in some doubt; see the notes after the results.", "values": {"surface_energy_J_per_m2": 1.16, "work_function_eV": 3.75, "tensile_surface_stress_averaged_over_directions_N_per_m": 0.3, "outer_atoms_move_out_from_slab_middle_A": {"O": -0.2}, "moment_within_spheres_of_topmost_atoms_μB": {"Re": 0.26}, "their_moment_within_spheres_in_the_crystal_μB": {"Re": 0.47}}, "structure": {"cell": {"a": 5.555, "c": 7.934}, "sites": [["Sr", "4d", 0, 0.5, 0.25], ["Mg", "2a", 0, 0, 0], ["Re", "2b", 0, 0, 0.5], ["O", "4e", 0, 0, 0.2583], ["O", "8h", 0.2299, 0.2874, 0]], "relaxed_in": "r²SCAN", "starting_structure": "a calculated one from the Materials Project", "slab": {"atoms": 40, "thickness_A": 11.1, "surface_cell": {"a": 5.55, "b": 7.93, "gamma": 90.0}}}, "ground_state": {"method": "r²SCAN", "program": "dft", "energy_above_hull_meV_per_atom": 0, "magnetic_order": "ferromagnetic"}, "notes_on_the_results": {"notes": ["The remaining notes are on the crystal's structure and ground state.", "The Re ions lie on a symmetry axis and, by a rough count from the net moment, may have their d level partly filled. Uniform strains that split it led to no clearly lower state, but no run started from a Jahn–Teller distortion that alternates from ion to ion. So r²SCAN could have missed a gap that needs such a distortion, or an order of the orbitals or charges."]}, "run_times": {"this_property": ["The learned potential PET-OMat, first guess at the structure, which DFT may not use (10 atoms): 8 s on 4 vCPUs (Intel Xeon).", "The learned potential PET-OMat, screening and relaxations of candidate slabs, 3 runs (at most 96 atoms): from 57 s (1 face) to 4.2 min (12 faces) on 16 vCPUs (AMD EPYC), summing to 8.6 min.", "r²SCAN relaxation in a fixed cell, 5 runs (spin-polarised, cell with vacuum): from 59 s (30 atoms, 49 k-points, 7 steps) to 4.0 min (60 atoms, 28 k-points, 10 steps) on 16 vCPUs (AMD EPYC), summing to 9.7 min.", "r²SCAN single point, 9 runs (spin-polarised): from 52 s (30 atoms, 100 k-points, cell with vacuum) to 5.2 min (60 atoms, 60 k-points, cell with vacuum) on 16 vCPUs (AMD EPYC), summing to 17 min.", "Together these used 9.5 vCPU-hours.", "These runs were for 5 cuts of its faces together."]}}